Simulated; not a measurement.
{"formula": "BaCuAl2", "space_group": "R3m", "property": "relaxed structure and formation energy", "method": {"name": "r²SCAN", "program": "dft", "known_error": "On alloys and other crystals with few anions or none in our tests, it missed measured formation enthalpies by 0.05 eV per atom and volumes by 1.5% on average. Its competing phases and elements may have used any of our builds. Put on one zero, their energies agreed within 0.13 meV per atom in nine of ten, but about one magnetic run in fifty ended in another state."}, "notes": ["The hull is built from a list of measured and predicted phases of these elements, in the same method. Most of those were relaxed by a learned potential and then loosely by DFT, which in a few left the potential's cell as it was.", "In our tests the cohesive energies of 22 transition metals missed by 0.4 eV per atom on average, and a compound carries its elements' errors in proportion.", "The states at the Fermi level are averaged over about 0.1 eV.", "A label such as Al1 counts that element's sites, in the structure's order.", "The formation energy is relative to bcc Ba, fcc Cu and fcc Al."], "caution": "Some of these results are doubtful; see the notes after them.", "structure": {"cell": {"a": 4.32, "c": 18.508}, "sites": [["Ba", "3a", 0, 0, 0], ["Cu", "3a", 0, 0, 0.18], ["Al", "3a", 0, 0, 0.5233], ["Al", "3a", 0, 0, 0.804]], "relaxed_in": "r²SCAN", "before_relaxation": {"source": "a calculated one from the Alexandria database", "space_group": "R3m", "cell": {"a": 4.335, "c": 18.624}, "sites": [["Ba", "3a", 0, 0, 0], ["Cu", "3a", 0, 0, 0.18], ["Al", "3a", 0, 0, 0.5271], ["Al", "3a", 0, 0, 0.802]]}}, "values": {"formation_energy_eV_per_atom": -0.249, "energy_above_hull_meV_per_atom": 69, "cohesive_energy_eV_per_atom": 3.53, "band_gap_eV": 0.0, "states_at_fermi_level_per_eV_per_atom": 0.55, "unenhanced_sommerfeld_coefficient_mJ_per_K2_per_mol_of_atoms": 1.3, "density_g_per_cm3": 4.24, "volume_Å3_per_atom": 24.93, "magnetic_order": "ferromagnetic", "kind_of_order_is_decided_in_this_method": false, "net_moment_μB_per_formula_unit": 0.34, "dimensions_of_bonding": 3, "is_polar": true, "nearest_neighbours_Å": {"Cu–Al": 2.5, "Ba–Cu": 3.33}, "neighbours": {"Ba": "4 Cu (1 at 3.33 and 3 at 3.78 Å), 7 Al (3 at 3.56, 1 at 3.63 and 3 at 3.64 Å) and 6 Ba at 4.32 Å [3 more Al at 4.31 Å]", "Cu": "6 Al (3 at 2.50 and 3 at 2.62 Å) and 4 Ba (1 at 3.33 and 3 at 3.78 Å)", "Al1": "3 Cu at 2.50 Å, 3 Al at 2.68 Å and 3 Ba at 3.64 Å", "Al2": "3 Cu at 2.62 Å, 3 Al at 2.68 Å and 4 Ba (3 at 3.56 and 1 at 3.63 Å)"}, "lowest_mixture_of_other_formulas": [{"formula": "BaCu2Al3", "space_group": "Cmcm", "share_of_atoms": 0.75, "formation_energy_eV_per_atom": -0.336, "structure_is_from": "OQMD"}, {"formula": "Ba4Al5", "space_group": "P6_3/mmc", "share_of_atoms": 0.225, "formation_energy_eV_per_atom": -0.292, "structure_is_from": "the Materials Project"}, {"formula": "Ba", "share_of_atoms": 0.025}], "energy_above_that_mixture_meV_per_atom": 68}, "notes_on_the_results": {"notes": ["DFT reaches this structure both by itself and after a learned potential has taken the relaxation's first steps. No distortion of lower symmetry was looked for, except any that an order of spins or orbitals brings, so the crystal may be unstable against one.", "The crystal lies 69 meV per atom above another structure of this formula, one built by analogy with a form of MgCuAl₂, in space group Cmcm. That structure has a formation energy of −0.318 eV per atom and 23.7 Å³ per atom, and is listed with 8 atoms in its primitive cell. On its own mesh of k-points, that structure's gap is zero in r²SCAN.", "The magnetic order is undecided, since no order with opposed spins was tried. DFT often gives a metal weak moments that the real one lacks, so this one's may not be real."]}, "run_times": {"relaxation_and_ground_state": ["The learned potential PET-MAD, first guess at the structure, which DFT may not use (4 atoms): 11 s on 4 vCPUs (Intel Xeon).", "r²SCAN single point, 5 runs (4 atoms): from 5 s (320 k-points, light settings) to 14 s (320 k-points, spin-polarised, light settings) on 4 vCPUs, summing to 50 s.", "r²SCAN relaxation, 2 runs (4 atoms): 13 s (196 k-points, 4 steps) and 42 s (392 k-points, spin-polarised, 6 steps) on 4 vCPUs (Intel Xeon).", "r²SCAN relaxation (4 atoms, 2,560 k-points, spin-polarised, 4 steps): 18 s on 16 vCPUs (AMD EPYC).", "r²SCAN single point with band energies (4 atoms, 2,560 k-points, bands at 284 k-points, spin-polarised): 10 s on 16 vCPUs (AMD EPYC).", "Together these used 15 vCPU-minutes."]}}